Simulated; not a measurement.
{"formula": "Cm(CN2)Cl", "space_group": "P2_1/m", "property": "band gap", "method": {"name": "HSE06, without phonons or spin–orbit coupling, but for the values that name the coupling", "program": "dft", "known_error": "We have no test on such magnets, and in our tests on four magnetic dioxides of actinides HSE06 missed the measured gap by 0.3 eV on average."}, "notes": ["Whether the gap is direct is judged in the zone of the magnetic cell, which is twice as large as the crystal's primitive cell and folds its bands.", "That is with the moments along c, and is only an estimate, since a magnet's band edges may be other states in the two methods.", "The remaining notes are on the crystal's structure and ground state.", "Nearly all the compounds of Cm from which the hull is built are copies of like elements' compounds, so a missing competing phase is likelier than usual.", "r²SCAN can choose the wrong magnetic order, or give one to a crystal that really has none."], "values": {"band_gap_eV": 4.68, "gap_type": "indirect", "least_direct_gap_eV": 4.94, "band_gap_with_spin_orbit_eV": 4.46}, "structure": {"cell": {"a": 5.317, "b": 3.841, "c": 7.459, "beta": 99.5}, "sites": [["Cm", "2e", 0.1695, 0.25, 0.2358], ["C", "2e", 0.3493, 0.25, 0.8588], ["N", "2e", 0.1244, 0.25, 0.8836], ["N", "2e", 0.5703, 0.25, 0.8385], ["Cl", "2e", 0.7483, 0.25, 0.4621]], "relaxed_in": "r²SCAN", "starting_structure": "a guess, made by putting other elements into another crystal's structure, with its cell estimated from like compounds, by learned potentials and a fit to DFT's volumes"}, "ground_state": {"method": "r²SCAN", "program": "dft", "energy_above_hull_meV_per_atom": 0, "band_gap_eV": 3.33, "band_gap_with_spin_orbit_eV": 3.11, "magnetic_order": "antiferromagnetic"}, "notes_on_the_results": {"notes": ["The gap with spin–orbit coupling is HSE06's, less the 0.22 eV that the coupling takes from the gap in r²SCAN on this structure."]}, "run_times": {"this_property": ["HSE06 single point with band energies (20 atoms, 30 k-points, bands at 8 k-points, spin-polarised): 6.4 min on 16 vCPUs (Intel Xeon)."]}}